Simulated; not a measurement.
{"formula": "CuTaN2", "space_group": "R-3m", "property": "Seebeck coefficient against doping and temperature", "of": {"carriers": "electrons"}, "method": {"name": "Boltzmann equation at a constant relaxation time, on r²SCAN's bands with spin–orbit coupling", "program": "The DFT code and BoltzTraP2 26.3.1", "known_error": "In our tests on 18 doped crystals with gaps under 1 eV in r²SCAN, it missed 76 measured coefficients by 24 μV/K in the median, and nine in ten by under 100."}, "notes": ["BoltzTraP2 interpolated the bands from 331 k-points that symmetry leaves distinct, and misses further points near the edges by about 1 meV.", "Each mass is that of one parabolic band with as many electrons and the same conductivity or Seebeck coefficient. Those are of the electrons alone, and count the undoped crystal's own among them.", "The values without an axis are for grains of all orientations side by side.", "While one sign of carrier conducts, the coefficient depends on how the relaxation time changes with energy, and not on its length. The second set of values has scattering in proportion to the density of states, which in doped crystals missed measurements by more, nearly always falling short, and sometimes had the wrong sign.", "The highest power factor is sought among the dopings of 10¹⁷ to 10²¹ per cm³ that give the coefficient the carriers' own sign, and leave the Fermi level within 0.5 eV of the gap.", "Doping only moves the Fermi level in the static crystal's bands, which is crude at 10²¹ per cm³. Phonon drag and polarons are left out, and whether the crystal can be so doped or so heated isn't calculated."], "caution": "Some of these results are doubtful; see the notes after them.", "structure": {"cell": {"a": 3.139, "c": 17.389}, "sites": [["Cu", "3a", 0, 0, 0], ["Ta", "3b", 0, 0, 0.5], ["N", "6c", 0, 0, 0.1061]], "relaxed_in": "r²SCAN", "starting_structure": "a calculated one from the Materials Project"}, "values": {"net_doping_per_cm3": [1e+18, 1e+19, 1e+20, 1e+21], "seebeck_coefficient_microvolt_per_K": {"300 K": [-570, -375, -196, -55], "600 K": [-656, -470, -276, -102], "900 K": [-223, -480, -322, -139]}, "seebeck_coefficient_with_scattering_by_density_of_states_microvolt_per_K": {"300 K": [-474, -281, -124, -37], "600 K": [-514, -403, -218, -72], "900 K": [193, -304, -269, -100]}, "seebeck_coefficient_by_axis_microvolt_per_K": {"a": {"300 K": [-571, -375, -196, -55], "600 K": [-656, -471, -277, -103], "900 K": [-230, -482, -324, -141]}, "c": {"300 K": [-568, -373, -194, -53], "600 K": [-655, -467, -273, -99], "900 K": [-204, -474, -318, -134]}}, "conductivity_over_relaxation_time_1e18_per_ohm_m_s": {"300 K": [0.068, 0.67, 6.5, 55], "600 K": [0.061, 0.6, 5.9, 52], "900 K": [0.21, 0.59, 5.4, 50]}, "conductivity_over_relaxation_time_by_axis_1e18_per_ohm_m_s": {"a": {"300 K": [0.073, 0.72, 7.0, 60], "600 K": [0.066, 0.65, 6.4, 57], "900 K": [0.23, 0.64, 5.9, 54]}, "c": {"300 K": [0.058, 0.58, 5.5, 46], "600 K": [0.051, 0.51, 5.0, 43], "900 K": [0.17, 0.49, 4.5, 40]}}, "undoped_seebeck_coefficient_microvolt_per_K": {"600 K": -63, "900 K": -97}, "undoped_seebeck_coefficient_with_scattering_by_density_of_states_microvolt_per_K": {"600 K": 478, "900 K": 258}, "undoped_seebeck_coefficient_by_axis_microvolt_per_K": {"a": {"600 K": -47, "900 K": -105}, "c": {"600 K": -108, "900 K": -74}}, "undoped_conductivity_over_relaxation_time_1e18_per_ohm_m_s": {"600 K": 0.01, "900 K": 0.2}, "undoped_conductivity_over_relaxation_time_by_axis_1e18_per_ohm_m_s": {"a": {"600 K": 0.011, "900 K": 0.21}, "c": {"600 K": 0.008, "900 K": 0.17}}, "undoped_carriers_of_each_sign_per_cm3": {"600 K": 8.3e+16, "900 K": 2e+18}, "fermi_level_above_the_conduction_band_bottom_eV": {"300 K": [-0.1, -0.04, 0.03, 0.18], "600 K": [-0.26, -0.15, -0.02, 0.17], "900 K": [-0.38, -0.27, -0.09, 0.14]}, "conductivity_mass_in_electron_masses": {"300 K": [0.42, 0.42, 0.43, 0.51], "600 K": [0.47, 0.47, 0.48, 0.54], "900 K": [0.51, 0.51, 0.52, 0.57]}, "seebeck_mass_in_electron_masses": {"300 K": [1.8, 1.8, 2.0, 1.8], "600 K": [1.9, 1.9, 1.9, 1.8], "900 K": [1.9, 1.9, 1.9, 1.8]}, "highest_power_factor_over_relaxation_time_1e10_W_per_m_K2_s": {"300 K": 28, "600 K": 62, "900 K": 97}, "doping_at_that_power_factor_per_cm3": {"300 K": 2e+20, "600 K": 4e+20, "900 K": 7e+20}, "seebeck_coefficient_at_that_power_factor_microvolt_per_K": {"300 K": -141, "600 K": -158, "900 K": -161}, "gap_of_these_bands_eV": 0.68}, "ground_state": {"method": "r²SCAN", "program": "dft", "energy_above_hull_meV_per_atom": 149, "magnetic_order": "none"}, "notes_on_the_results": {"notes": ["The undoped crystal's own electrons and holes change the coefficient by 10 μV/K or more up to 10¹⁸ per cm³ at 600 K and up to 10¹⁹ at 900 K, and the second set's often at heavier doping and lower temperature too. Those values hang on the gap, and on giving electrons and holes the same relaxation time. r²SCAN usually makes a gap too narrow. HSE06 gives these bands a gap of 1.45 eV.", "The bands have a gap of 0.68 eV, against a gap of 0.75 eV without spin–orbit coupling.", "Within 0.3 eV of their bottom, the conduction bands have minima at the zone-boundary point k = (0.5, 0, 0.5) (3 valleys). Here k is in the reciprocal axes of the conventional cell. Valleys with a barrier of under 15 meV between them count as one.", "The undoped values hang on the gap, and the coefficient above all on the assumption that electrons and holes have the same relaxation time. At 600 and 900 K the two sets disagree even in its sign, so the bands alone don't settle it. At 600 K they hold only for a perfect crystal, since a real one's defects can outnumber so few carriers. At 300 K the gap is too wide for the sums to give them.", "The remaining notes are on the crystal's structure and ground state.", "At its size, the gap in r²SCAN is typically 20 to 40% too narrow, by our tests, and can be under half the real one."]}, "run_times": {"this_property": ["r²SCAN+SOC single point with band energies, 3 runs (4 atoms, 400 k-points): from 15 s (bands at 98 k-points) to 18 s (bands at 132 k-points) on 4 vCPUs (AMD EPYC), summing to 49 s.", "BoltzTraP2, band interpolation and Boltzmann transport (4 atoms, 5 bands, 331 irreducible k-points): 10 s on 4 vCPUs (AMD EPYC).", "BoltzTraP2, band interpolation and search for valleys (4 atoms, 5 bands, 331 irreducible k-points): 7 s on 4 vCPUs (AMD EPYC).", "Together these used 4.4 vCPU-minutes."]}}